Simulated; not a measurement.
{"formula": "OsP4", "space_group": "P-1", "property": "band gap", "method": {"name": "HSE06, without phonons or spin–orbit coupling, but for the values that name the coupling", "program": "dft"}, "notes": ["HSE06's band edges were sought on its k-mesh, at points where the ground state's bands lie at or near their edges, and where its own levels pointed to a narrower gap. So a place that symmetry doesn't fix is usually taken from those bands, and is only rough.", "The change that spin–orbit coupling makes to the gap is from HSE06 made self-consistent with it.", "Coordinates of k are in the reciprocal axes of the conventional cell."], "structure": {"cell": {"a": 4.735, "b": 7.177, "c": 7.567, "alpha": 111.22, "beta": 90.36, "gamma": 100.45}, "sites": [["Os", "1a", 0, 0, 0], ["Os", "2i", 0.0594, 0.6281, 0.3284], ["P", "2i", 0.1788, 0.1615, 0.7849], ["P", "2i", 0.2057, 0.7037, 0.8767], ["P", "2i", 0.2724, 0.4271, 0.4509], ["P", "2i", 0.3412, 0.9138, 0.5611], ["P", "2i", 0.3915, 0.1701, 0.2311], ["P", "2i", 0.4008, 0.6334, 0.1007]], "relaxed_in": "r²SCAN", "starting_structure": "a calculated one from the Materials Project"}, "values": {"band_gap_eV": 1.99, "gap_type": "indirect", "valence_top_at": "near k = (−0.22, 0.37, 0.19)", "conduction_bottom_at": "near k = (0.44, 0.36, −0.08)", "least_direct_gap_eV": 2.22, "least_direct_gap_at": "Γ", "band_gap_with_spin_orbit_eV": 1.99, "least_direct_gap_with_spin_orbit_eV": 2.1}, "measured": ["Measured: band gap 0.6 eV (h, triclinic, powder, 450 to 500 K, thermal gap, twice the resistivity activation energy, resistivity vs temperature)."], "ground_state": {"method": "r²SCAN", "program": "dft", "energy_above_hull_meV_per_atom": 0, "band_gap_eV": 1.47, "band_gap_with_spin_orbit_eV": 1.46, "magnetic_order": "none"}, "notes_on_the_results": {"on_the_method": {"known_error": "In our tests on 13 compounds of Ru, Rh or Os without moments, to which it gave under 2.3 eV, HSE06's gap was always wider than the measured one, by 0.35 eV on average."}}, "run_times": {"this_property": ["HSE06 single point with band energies, 2 runs (15 atoms): 13 s (24 k-points, bands at 2 k-points) and 41 s (72 k-points, bands at 12 k-points) on 16 vCPUs (AMD EPYC).", "HSE06+SOC single point with band energies (15 atoms, 24 k-points, bands at 2 k-points): 2.0 min on 16 vCPUs (AMD EPYC).", "Together these used 46 vCPU-minutes."]}}